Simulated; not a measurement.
{"formula": "Li4SeO5", "space_group": "C2/c", "property": "doping limits", "method": {"name": "r²SCAN supercells of the charged native defects, at one k-point, corrected for their size, and set against HSE06's band edges", "program": "VASP 6.6.1, with our DFT code for the band edges and the permittivity, and pydefect 0.10.1 for the correction", "known_error": "Where two crystals' limits differed by 0.75 eV or more, the one with the lower value had reached the higher measured carrier density in 26 of 26 p-type pairs, mostly against three oxides, and 36 of 47 n-type ones, and in wide gaps the limits can be too hopeful by 0.7 eV or more."}, "notes": ["The limits are from vacancies of Li, Se and O; the vacancy of a whole SeO₅ ion; interstitial Li, Se and O; the antisites O on Li, O on Se, Li on O, Se on O, Se on Li and Li on Se. Net charges are in brackets, with any spin. With its electrons paired, each is taken at its usual charges, or, if it has none, at growing charges of both signs, up to one that is too great for it, and beyond 4 only as far as its ions' full charges lead. Unpaired electrons are tried where one of those states has a level for them. A listed state needn't be the defect's stable one anywhere in the gap, and at a high charge may include carriers that the host traps beside it. No molecular ion was calculated as an interstitial. The supercell has 80 atoms, and its images lie 9.7 Å apart. There, at one mean-value k-point, away from Γ, VASP relaxed 136 defect structures with PBEsol, and then, with r²SCAN, each defect's best at each charge that it held. A relaxation stops, often at its first step in the second functional, once it is predicted to gain under 4 meV more in the first or 8 meV in the second, and that gain is counted. One that runs out of steps may have up to 50 meV left. The size correction (after Kumagai and Oba) uses a static permittivity of 5.8 to 12.8 by axis.", "A limit is the Fermi level at which the first of these native defects costs nothing, and says nothing of whether a dopant dissolves or is shallow.", "The remaining notes are on the crystal's structure and ground state.", "The gap in r²SCAN is typically 20 to 30% too narrow, by our tests."], "caution": "Some of these results are doubtful; see the notes after them.", "structure": {"cell": {"a": 8.692, "b": 5.725, "c": 7.797, "beta": 98.22}, "sites": [["Li", "8f", 0.1063, 0.1717, 0.4432], ["Li", "8f", 0.1984, 0.3354, 0.1464], ["Se", "4e", 0, 0.6714, 0.25], ["O", "4e", 0, 0.3711, 0.25], ["O", "8f", 0.0889, 0.1785, 0.9265], ["O", "8f", 0.178, 0.3288, 0.6596]], "relaxed_in": "r²SCAN", "starting_structure": "a calculated one from the Materials Project"}, "values": {"host_band_gap_eV": 4.81, "p_type_limit_above_valence_band_eV": 1.33, "n_type_limit_below_conduction_band_eV": 0.87, "growth_for_these_limits": "the best for each doping", "are_only_lower_bounds": true}, "ground_state": {"method": "r²SCAN", "program": "our DFT code", "energy_above_hull_meV_per_atom": 0, "magnetic_order": "none"}, "notes_on_the_results": {"notes": ["Aligned by the mean electrostatic potential, HSE06's valence-band top lies 0.88 eV below r²SCAN's, and its conduction-band bottom 0.49 eV above r²SCAN's, whose gap is 3.44 eV with the supercell's settings. The chemical potentials are bounded by the crystal's competing phases, calculated in our DFT code with r²SCAN at 0 K, and by O₂ at 1000 K and 1 bar, with free energies from CODATA and the NIST-JANAF tables. Any lower form of its own formula is ignored.", "p-type limit: 1.33 eV, counted from the valence-band top into the gap. With the Fermi level there, the O vacancy (2+) costs nothing. This is in the growth that favours p-type doping most, with chemical potentials, counted from the elements at 0 K, of −2.42 eV for Li, −2.12 eV for Se and −1.10 eV for O, in equilibrium with O₂ gas at 1000 K and 1 bar and solid Li₂O from the Materials Project.", "In that growth, with the Fermi level at the valence-band top, the formation energies, in the order in which the donors would pin it, are −2.67 eV for the O vacancy (2+), −1.31 eV for interstitial Li (+), −2.93 eV for Li on O (3+), −1.40 eV for Li on O (2+, spin 1/2), −2.22 eV for the SeO₅ vacancy (4+), −0.47 eV for the O vacancy (+, spin 1/2), −0.46 eV for Li on O (+), −1.37 eV for Se on O (6+), −0.79 eV for Se on Li (5+), −0.43 eV for Se on Li (3+), −0.47 eV for Se on O (4+), −0.36 eV for Se on Li (4+, spin 1/2), 0.27 eV for interstitial Se (4+), 0.44 eV for Se on O (3+, spin 1/2), 0.82 eV for interstitial Se (3+, spin 1/2), 1.96 eV for O on Li (3+), 1.55 eV for O on Li (2+, spin 1/2), 1.73 eV for Se on Li (2+, spin 1/2), 2.18 eV for Se on O (2+), 4.93 eV for O on Se (3+, spin 1/2), 5.58 eV for O on Se (2+), 3.08 eV for O on Li (+), 4.36 eV for Se on O (+, spin 1/2) and 6.05 eV for O on Se (+, spin 1/2). Where a defect costs more at a greater charge, by these energies it never takes that charge with the Fermi level in the gap. For O on Se (4+) and Se on O (8+) there is only a rough estimate from PBEsol, by which each would pin the Fermi level later. Around the O vacancy (2+), its nearest Se (at first 1.79 Å away) moves about 0.25 Å outwards, and its 4 nearest Li (at first 1.93 to 2.14 Å away) move about 0.3 Å outwards.", "n-type limit: 0.87 eV, counted from the conduction-band bottom into the gap. With the Fermi level there, the Li vacancy (−) costs nothing. This is in the growth that favours n-type doping most, with chemical potentials, counted from the elements at 0 K, of −2.38 eV for Li, −1.87 eV for Se and −1.18 eV for O, in equilibrium with solid Li₂O from the Materials Project and solid Li₂SeO₃ (structure by analogy). The limit depends on how stable solid Li₂SeO₃ really is, for which only a predicted structure was used.", "In that growth, with the Fermi level at the conduction-band bottom, the formation energies, in the order in which the acceptors would pin it, are −0.87 eV for the Li vacancy (−), −0.74 eV for interstitial O (2−), 0.24 eV for Li on O (3−), 1.53 eV for Li on Se (4−, spin 1/2), 0.79 eV for Li on O (2−, spin 1/2), 1.43 eV for O on Li (3−), 2.68 eV for Li on Se (5−), 2.83 eV for the Se vacancy (5−, spin 1/2), 4.05 eV for the Se vacancy (6−), 3.13 eV for O on Se (4−), 3.08 eV for O on Se (3−, spin 1/2), 1.07 eV for interstitial O (−, spin 1/2), 2.37 eV for O on Li (2−, spin 1/2), 5.78 eV for Se on O (4−), 1.57 eV for Li on O (−), 4.84 eV for Se on O (3−, spin 1/2), 3.61 eV for Se on O (2−), 2.17 eV for O on Li (−), 5.75 eV for O on Se (2−), 4.87 eV for Se on O (−, spin 1/2) and 6.66 eV for O on Se (−, spin 1/2). Where a defect costs more at a greater charge, by these energies it never takes that charge with the Fermi level in the gap. Around the Li vacancy (−), its 5 nearest O (at first 1.93 to 2.14 Å away) move about 0.1 Å outwards.", "HSE06 often falls short in a gap this wide. DD-RSH-CAM, a hybrid whose exact exchange follows the crystal's screening in r²SCAN, puts the band edges 7.5 eV apart, by our DFT code and without spin–orbit coupling. In oxides that is often 0.5 eV or more too wide. With its edges in place of HSE06's, the same defects would give a p-type limit of 3.14 eV and an n-type limit of 1.75 eV. That can't be trusted across so large a difference, but the limits from HSE06 are probably too hopeful.", "Interstitial Se (6+), interstitial Se (5+) and O on Li (4+) are left out, since each doesn't hold that charge here, and takes electrons from the valence band or from distant atoms. O on Se (6−) and O on Se (5−) are left out, since each doesn't hold that charge here, and gives electrons to the conduction band or to distant atoms. Whether a defect holds a charge was tested only in PBEsol or r²SCAN, so a state that is left out might be held with the Fermi level between r²SCAN's band edge and HSE06's.", "A self-trapped electron in the perfect crystal, which isn't counted here, costs nothing with the Fermi level 0.98 eV below the conduction-band bottom, so by this method it pins the Fermi level there first.", "The remaining notes are on the crystal's structure and ground state.", "Learned potentials relaxed some other structures of this formula and put them higher, and DFT didn't calculate them, so one may still be lower."]}, "run_times": {"this_property": ["Our DFT code, r²SCAN single point (20 atoms, 48 k-points): 14 s on 4 vCPUs (Intel Xeon Platinum 8175M).", "Our DFT code, HSE06 single point with band energies (20 atoms, 30 k-points, bands at 2 k-points): 23 s on 16 vCPUs (AMD EPYC).", "Our DFT code, r²SCAN single point with band energies (20 atoms, 108 k-points, bands at 4 k-points): 7 s on 4 vCPUs (AMD EPYC).", "Our DFT code, r²SCAN DFPT Γ-point phonons, permittivity and Born charges with their ground state (20 atoms, 48 k-points, further k-points of its own for the field's response): 25 s on 16 vCPUs (AMD EPYC).", "pydefect, finite-size charge corrections, 181 runs: 1 to 4 s each on 4 vCPUs, summing to 7.3 min.", "Our DFT code, r²SCAN DFPT permittivity and Born charges with their ground state (20 atoms, 48 k-points, further k-points of its own for the field's response): 12 s on 16 vCPUs (AMD EPYC).", "Our DFT code, RPA@r²SCAN dielectric matrix at one q-point with its ground state (20 atoms, 3 k-points, 801 empty bands, 150 eV screening cutoff): 12 s on 16 vCPUs (Intel Xeon).", "Our DFT code, DD-RSH-CAM single point (20 atoms, 30 k-points): 72 s on 16 vCPUs (Intel Xeon).", "Our DFT code, DD-RSH-CAM's screened stand-in single point with band energies (20 atoms, 30 k-points, bands at 2 k-points): 71 s on 16 vCPUs (Intel Xeon).", "Its runs, timed or not, include those on the perfect crystal, and any on an element, but not those behind its hull of competing phases."]}}